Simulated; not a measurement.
{"formula": "SrHfO3", "space_group": "Pnma", "property": "barrier to an ion's migration", "of": {"ion": "Sr", "charge": 2, "mechanism": "vacancy", "path": "the easiest"}, "method": {"name": "HSE06 in a supercell, on paths from nudged elastic bands in the learned potential PET-MAD", "program": "The DFT code, with UPET 0.3.1 and ASE 3.30 for the paths"}, "notes": ["The barrier is the least energy, above the lowest form of one isolated vacancy, at which the hops that were found join into an endless path. The energy to make the vacancy, its binding to other defects, and zero-point motion are left out.", "The supercell has 80 atoms and repeats every 11.5 Å, with the crystal's lattice held. The vacancy is made by removing Sr²⁺, against a uniform background charge, so no polaron goes with it. The lattice is r²SCAN's, and HSE06's own could give another barrier. The potential has no notion of charge, so its own energies may be those of another charge.", "The potential's own values and the size corrections come from structures that the learned potential PET-MAD relaxed and DFT didn't. The potential was trained on r²SCAN, and has no notion of charge.", "Each energy has its own size correction, for the strain between the defect and its periodic copies, which the potential finds in a cell of 320 atoms. By a sum over point charges, the charge's interaction with its copies makes the barrier too high by about 0.8 eV divided by the static permittivity, which wasn't calculated.", "HSE06 samples the supercell's whole zone with one special k-point.", "The limiting hop is that of DFT's path, and needn't be the one that sets the potential's own barrier.", "Fixed settings of the search for hops, unless a run says otherwise: BFGS relaxes the defect's forms to 0.015 eV/Å or for 150 steps, whichever comes first. A band starts with 5 to 9 images between its ends, and has springs of 1 eV/Å² and the improved tangent. FIRE moves it to 0.3 eV/Å or for 25 steps, and then, with its top image climbing and looser limits for the others, to 0.04 eV/Å or for 80 steps. A band that passes a resting place is split there. A top image that hasn't settled is then moved on its own, by BFGS. A hop is given up if its ends relax to other places, if over 0.12 eV/Å is left on its top image, or if an atom jumps over 2.2 Å between images. In a larger cell BFGS relaxes each form and saddle to 0.01 eV/Å or for 110 steps, with a saddle kept from moving along its band. Any band still running 120 minutes into the search is stopped, and so is any relaxation at 180 minutes.", "Fixed settings of DFT's correction of a hop: it takes up to 10 quasi-Newton steps, which start from the potential's force constants and move no atom over 0.2 Å. They end once the next is predicted to change the energy by under 0.02 eV, or 0.06 after the last that is allowed, and that change is added. A saddle whose first forces reach 0.15 eV/Å (rms) is also tested by a step off it, if any step is left. HSE06 takes its own such steps after the semilocal functional's, from that one's geometry and force constants wherever it has settled the cell.", "The values leave out spin–orbit coupling.", "The remaining notes are on the crystal's structure and ground state.", "The gap in r²SCAN is typically 20 to 30% too narrow, by our tests.", "With spin–orbit coupling a gap in r²SCAN is usually too narrow, so it needn't be nearer the real one than the gap without."], "caution": "Some of these results are doubtful; see the notes after them.", "values": {"barrier_eV": 3.36, "path_crosses_the_crystal": "along b", "hops_calculated_in_DFT": [{"between": "two Sr sites", "length_Å": 4.09, "saddle_above_the_lowest_form_eV": 3.36}, {"between": "two Sr sites", "length_Å": 4.14, "direction": "along ⟨101⟩", "saddle_above_the_lowest_form_eV": 3.46}, {"between": "two Sr sites", "length_Å": 4.04, "direction": "along ⟨101⟩", "saddle_above_the_lowest_form_eV": 3.5}], "neighbours_of_the_moving_ion": {"at_the_limiting_saddle": "4 O at 2.29 to 2.35 Å and 4 Hf at 3.03 to 3.06 Å", "nearest_other_atom_there": "O at 3.21 Å", "nearest_O_there_had_they_not_moved": "1.80 to 2.33 Å", "nearest_O_when_it_is_on_its_lattice_site": "8 at 2.53 to 2.89 Å"}, "size_correction_in_the_barrier_eV": -0.18, "by_the_learned_potential_alone": {"barrier_eV": 3.53, "energies_along_the_limiting_hop_without_size_correction_eV": [0.0, 0.39, 1.37, 2.8, 3.72, 2.86, 1.41, 0.38, 0.0], "limiting_hop_bows_by_Å": 0.1}}, "structure": {"cell": {"a": 5.798, "b": 8.164, "c": 5.768}, "sites": [["Sr", "4c", 0.0264, 0.25, 0.4943], ["Hf", "4a", 0, 0, 0], ["O", "4c", 0.4849, 0.25, 0.5694], ["O", "8d", 0.2176, 0.5365, 0.7175]], "relaxed_in": "r²SCAN", "starting_structure": "a calculated one from the Materials Project"}, "ground_state": {"method": "r²SCAN", "program": "dft", "energy_above_hull_meV_per_atom": 0, "magnetic_order": "none"}, "notes_on_the_results": {"notes": ["For the vacancy, DFT's energy is that of a structure which the potential relaxed and DFT didn't, since DFT's forces on it were already small.", "For comparison, r²SCAN by the DFT code puts the limiting saddle 3.46 eV above the same form of the vacancy, with the same correction for the cell's size, where HSE06 has 3.36. The semilocal functional's forces were already small for the vacancy, which it left as the potential had relaxed it.", "On the vacancy as the potential had relaxed it, HSE06 found forces of 0.04 eV/Å (rms), so small that the gain from relaxing was only estimated. On the saddle as r²SCAN had relaxed it, HSE06 found forces of 0.04 eV/Å (rms), so small that the gain from relaxing was only estimated.", "HSE06's barrier was sought only for the easiest path. In the semilocal functional, the easiest path takes 3.46 eV, and joining hops into one network in all three directions takes 3.56 eV, by a calculation that rests partly on structures which only the potential relaxed.", "The potential's own barrier is rough, as any over 3 eV is, since a potential learns few cells that are so squeezed.", "In the supercell the potential has 3.70 eV for the saddle that limits its own easiest path, and on the same structures, with no atom moved, a second potential, PET-OMat, has 3.68 eV.", "The search follows a limited number of forms and hops, and can miss a lower path. Of 6 candidate hops, 3 were followed to a saddle."]}, "run_times": {"this_property": ["HSE06 single point, 7 runs: from 13 s (20 atoms, 18 k-points) to 63 s (79 atoms, 1 k-point, charged cell) on 16 vCPUs (AMD EPYC), summing to 6.0 min.", "r²SCAN single point, 6 runs: from 9 s (20 atoms, 18 k-points) to 36 s (79 atoms, 1 k-point, charged cell) on 4 vCPUs (AMD EPYC), summing to 2.2 min.", "The learned potential PET-MAD, relaxations and nudged elastic bands for a vacancy's hops (79 atoms, at least 3 paths, minima and saddles relaxed again with 319 atoms): 3.9 min on 16 vCPUs (Intel Xeon).", "The learned potential PET-MAD, finite-difference Hessian to precondition DFT's steps, 4 runs (79 atoms): 67 s to 1.8 min each on 4 vCPUs (AMD EPYC), summing to 5.9 min.", "Together these used 3.2 vCPU-hours."]}}